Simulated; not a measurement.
{"formula": "TlBiCl4", "space_group": "C2/c", "property": "refractive index and optical absorption", "method": {"name": "r²SCAN with spin–orbit coupling, by independent particles, with the shift that would give HSE06's gap without the coupling, and without excitons, local fields or phonons", "program": "dft", "known_error": "In our tests it missed 15 measured gaps of compounds of Tl, Pb or Bi by 0.4 eV on average, mostly too low, and eight refractive indices were 4% too high."}, "notes": ["Each transition is smeared by 0.1 eV, which limits how well an onset is placed.", "In our tests on five halides of Tl or Pb, HSE06's gap with the coupling was 0.4 to 1.0 eV narrower than the measured one.", "The remaining notes are on the crystal's structure and ground state.", "Without spin–orbit coupling, the gap in r²SCAN+rVV10 of a compound of Pb, Bi or Po can be far wider than the real one, as it is in PbTe and Bi₂Te₃.", "With spin–orbit coupling a gap in r²SCAN+rVV10 is usually too narrow, so it needn't be nearer the real one than the gap without."], "caution": "The crystal's structure or ground state is in some doubt; see the notes after the results.", "structure": {"cell": {"a": 7.14, "b": 18.545, "c": 6.088, "beta": 104.69}, "sites": [["Tl", "4e", 0, 0.1849, 0.25], ["Bi", "4e", 0, 0.4268, 0.25], ["Cl", "8f", 0.2249, 0.451, 0.6758], ["Cl", "8f", 0.2413, 0.3276, 0.1872]], "relaxed_in": "r²SCAN+rVV10", "starting_structure": "a calculated one from the Open Quantum Materials Database"}, "values": {"refractive_index_at_long_wavelengths": 2.06, "electronic_permittivity": 4.26, "refractive_index_at_589_nm": 2.17, "refractive_index_at_589_nm_by_polarisation": {"at 10° from c": 2.1, "at 25° from a": 2.17, "along b": 2.24}, "birefringence_at_long_wavelengths": 0.124, "birefringence_at_589_nm": 0.145, "abbe_number": 12, "onset_of_direct_absorption_at_1_per_μm_eV": 3.46, "onset_above_band_gap_eV": 0.22, "onset_of_direct_absorption_at_10_per_μm_eV": 3.51, "direct_absorption_at_589_nm_per_μm": 0, "efficiency_of_an_ideal_solar_cell_0.5_μm_thick_by_direct_absorption_percent": 1.3}, "ground_state": {"method": "r²SCAN+rVV10", "program": "dft", "energy_above_hull_meV_per_atom": 64, "magnetic_order": "none"}, "notes_on_the_results": {"notes": ["Every transition is moved up by 0.53 eV, which without the coupling would make the least direct gap 4.26 eV, as in HSE06. The coupling narrows r²SCAN's least direct gap by 0.80 eV, to 2.93 eV, which the shift makes 3.46 eV. It narrows r²SCAN's band gap by 0.80 eV, and the same change turns the 4.04 eV in HSE06 into 3.24 eV.", "All polarisations reach 1 per μm together, at 3.46 eV.", "Up to 10 eV, the mean ε₂, smoothed by 0.1 eV, has peaks of 3.7 at 3.9 eV and 5.8 at 5.5 eV.", "Without the coupling, by the same functional and shift, absorption would reach 1 per μm at 4.26 eV, which is 0.22 eV above its band gap of 4.04 eV; the spread between polarisations would be 0.18 eV; the index at 589 nm would be 2.09; the Abbe number would be 18.1; a film's efficiency would be 0.0%.", "The remaining notes are on the crystal's structure and ground state.", "The crystal's relaxation moved far from the starting structure."]}, "run_times": {"this_property": ["r²SCAN single point, 2 runs (12 atoms): 13 s (32 k-points) and 25 s (108 k-points) on 4 vCPUs (Intel Xeon).", "r²SCAN single point with band energies (12 atoms, 32 k-points, bands at 81 k-points): 16 s on 16 vCPUs (Intel Xeon).", "r²SCAN single point with band energies (12 atoms, 32 k-points, bands at 30 k-points): 21 s on 4 vCPUs (Intel Xeon).", "HSE06 single point with band energies (12 atoms, 15 k-points, bands at 8 k-points): 13 s on 16 vCPUs (AMD EPYC 9R45).", "r²SCAN+SOC single point with band energies (12 atoms, 32 k-points, with a search for the band edges over many further k-points): 20 s on 16 vCPUs (Intel Xeon).", "r²SCAN+SOC single point with independent-particle optics (12 atoms, 32 k-points, 864-point k-mesh for the optics, 248 bands): 13 min on 16 vCPUs (Intel Xeon).", "r²SCAN single point with independent-particle optics (12 atoms, 32 k-points, 864-point k-mesh for the optics, 124 bands): 1.8 min on 16 vCPUs (Intel Xeon).", "r²SCAN single point with independent-particle optics (12 atoms, 40 k-points, 124 bands, k·p interpolation between the k-points): 99 s on 4 vCPUs (Intel Xeon).", "Together these used 4.3 vCPU-hours."]}}